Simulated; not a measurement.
{"formula": "Na6FeS4", "space_group": "P6_3mc", "property": "magnetic ground state among collinear orders", "method": {"name": "r²SCAN", "program": "dft", "known_error": "On insulators without a U in our tests, it told rightly whether a magnet has a net moment or is an antiferromagnet in 124 of 135, missed measured ordered moments by 0.4 μB on average, and gave an order to 9 of 22 that really have none. Its competing phases and elements may have used one too. Put on one zero, their energies agreed within 0.13 meV per atom in nine of ten, but about one magnetic run in fifty ended in another state."}, "notes": ["The moments are spins alone, and a site's is that within a sphere whose radius is about 0.4 of its atom's shortest bond.", "A label such as S1 counts that element's sites, in the structure's order."], "caution": "Some of these results are doubtful; see the notes after them.", "values": {"magnetic_order": "ferrimagnetic", "kind_of_order_is_decided_in_this_method": true, "net_moment_μB_per_formula_unit": 0.0, "site_moments_μB": {"Fe": [3.27, -3.27], "S1": [0.05, -0.05], "S2": [0.06, -0.06]}, "list_of_orders_from_another_structure_or_filling": [{"order": "spins opposed in half of the Fe–Fe pairs at 6.18 Å", "energy_meV_per_magnetic_atom": -166}, {"order": "spins opposed in 2/3 of the Fe–Fe pairs at 6.18 Å", "energy_meV_per_magnetic_atom": -155}, {"order": "spins opposed in 1/3 of the Fe–Fe pairs at 6.18 Å", "energy_meV_per_magnetic_atom": -155}, {"order": "parallel spins", "energy_meV_per_magnetic_atom": 0}, {"order": "the ground state's order (spins opposed in all of the Fe–Fe pairs at 6.18 Å)", "energy_meV_per_magnetic_atom": 1.6}]}, "structure": {"cell": {"a": 8.895, "c": 6.883}, "sites": [["Na", "6c", 0.1472, 0.8528, 0], ["Na", "6c", 0.4688, 0.5312, 0.3291], ["Fe", "2b", "1/3", "2/3", 0.7098], ["S", "2b", "1/3", "2/3", 0.0548], ["S", "6c", 0.188, 0.812, 0.6052]], "relaxed_in": "r²SCAN", "starting_structure": "a calculated one from the Materials Project"}, "ground_state": {"method": "r²SCAN", "program": "dft", "energy_above_hull_meV_per_atom": 25}, "notes_on_the_results": {"notes": ["By their coarse meshes of k-points, the list's energies can be several meV off.", "Its opposed Fe moments are equal, as in an antiferromagnet, and it counts as ferrimagnetic only because the cell that was calculated lacks the symmetry that relates their sites in the structure that is given. Spins are opposed in all of the Fe–Fe pairs at 6.18 Å and in none at 6.88 Å.", "This is the lowest state found from six collinear starts. The list's distances and energies, per Fe, are from rougher runs with fewer k-points, on the structure to which parallel spins first relaxed. With the two compared states relaxed and with the full k-points, this state lies 2.7 meV per Fe below parallel spins. The order that is lowest in the list ends 0.7 meV per Fe above this one. The list leaves out the state without moments, which lies at +2550. In the list, the states at 0 and +1.6 are metals.", "Parallel spins gain 166 meV per Fe by a distortion that changes the crystal's symmetry, to which an opposed order led, and the comparison allows for that.", "A distortion to a lower symmetry strains the crystal by up to 0.5% and shifts atoms by up to 0.07 Å, which is averaged out in the structure that is given.", "The list is from before parallel spins gained 166 meV per Fe, so its differences hold much of that gain, and aren't couplings of the spins.", "Without a U, the gap in r²SCAN of a compound with moments on an open d shell can be several times too narrow."]}}